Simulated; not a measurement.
{"formula": "TiNb12In3", "space_group": "Pmmm", "property": "relaxed structure and formation energy", "method": {"name": "r²SCAN", "program": "dft", "known_error": "On alloys and other crystals with few anions or none in our tests, it missed measured formation enthalpies by 0.05 eV per atom and volumes by 1.5% on average. Its competing phases and elements may have used any of our builds. Put on one zero, their energies agreed within 0.13 meV per atom in nine of ten, but about one magnetic run in fifty ended in another state."}, "notes": ["A learned potential took the relaxation's first steps, and DFT finished it. No distortion of lower symmetry was looked for, except any that an order of spins or orbitals brings, so the crystal may be unstable against one.", "The hull is built from a list of measured and predicted phases of these elements, in the same method. Most of those were relaxed by a learned potential and then loosely by DFT, which in a few left the potential's cell as it was.", "In our tests the cohesive energies of 22 transition metals missed by 0.4 eV per atom on average, and a compound carries its elements' errors in proportion.", "The states at the Fermi level are averaged over about 0.1 eV.", "A label such as Nb1 counts that element's sites, in the structure's order.", "The formation energy is relative to ω-Ti (lower in r²SCAN than its usual form), bcc Nb and tetragonal In.", "Our list of phases has no other structure of this formula, so none was compared."], "values": {"formation_energy_eV_per_atom": -0.061, "energy_above_hull_meV_per_atom": 18, "cohesive_energy_eV_per_atom": 5.63, "band_gap_eV": 0.0, "states_at_fermi_level_per_eV_per_atom": 1.22, "unenhanced_sommerfeld_coefficient_mJ_per_K2_per_mol_of_atoms": 2.86, "density_g_per_cm3": 8.45, "volume_Å3_per_atom": 18.51, "magnetic_order": "none", "dimensions_of_bonding": 3, "is_polar": false, "nearest_neighbours_Å": {"Nb–Nb": 2.54, "Ti–Nb": 2.9, "Nb–In": 2.95}, "neighbours": {"Ti": "12 Nb (4 at 2.90, 4 at 2.93 and 4 at 2.94 Å) [distorted icosahedron]", "Nb1 and Nb3": "10 Nb (2 at 2.54 to 2.73 and 8 at 3.20 to 3.25 Å), 2 Ti at 2.93 to 2.94 Å and 2 In at 2.97 to 2.98 Å", "Nb2 and Nb4": "10 Nb (2 at 2.63 to 2.68 and 8 at 3.24 to 3.29 Å) and 4 In at 2.95 to 2.97 Å", "Nb5": "10 Nb (2 at 2.57 to 2.73 and 8 at 3.20 to 3.29 Å), 1 Ti at 2.90 Å and 3 In (2 at 2.97 and 1 at 2.99 Å)", "In1 and In2": "12 Nb at 2.95 to 2.99 Å [icosahedron]"}, "lowest_mixture_of_other_formulas": [{"formula": "Nb3In", "space_group": "P4/mmm", "share_of_atoms": 0.5, "formation_energy_eV_per_atom": -0.085, "structure_is_from": "Alexandria"}, {"formula": "Nb", "share_of_atoms": 0.312}, {"formula": "TiNbIn", "space_group": "P6_3/mmc", "share_of_atoms": 0.188, "formation_energy_eV_per_atom": -0.193, "structure_is_by_analogy": true}], "energy_above_that_mixture_meV_per_atom": 18}, "structure": {"cell": {"a": 5.273, "b": 5.306, "c": 10.585}, "sites": [["Ti", "1a", 0, 0, 0], ["Nb", "2k", 0.2409, 0.5, 0], ["Nb", "2l", 0.249, 0.5, 0.5], ["Nb", "2s", 0.5, 0, 0.1213], ["Nb", "2s", 0.5, 0, 0.3748], ["Nb", "4u", 0, 0.2426, 0.2455], ["In", "1c", 0, 0, 0.5], ["In", "2t", 0.5, 0.5, 0.2496]], "relaxed_in": "r²SCAN", "before_relaxation": {"source": "a calculated one from the Alexandria database", "space_group": "Pmmm", "cell": {"a": 5.311, "b": 5.333, "c": 10.597}, "sites": [["Ti", "1a", 0, 0, 0], ["Nb", "2k", 0.2423, 0.5, 0], ["Nb", "2l", 0.2484, 0.5, 0.5], ["Nb", "2s", 0.5, 0, 0.1218], ["Nb", "2s", 0.5, 0, 0.3754], ["Nb", "4u", 0, 0.2445, 0.2449], ["In", "1c", 0, 0, 0.5], ["In", "2t", 0.5, 0.5, 0.2498]]}}, "notes_on_the_results": {"notes": ["No lower state came from starting with parallel or opposed spins."]}, "run_times": {"relaxation_and_ground_state": ["The learned potential PET-MAD, first guess at the structure, which DFT may not use (16 atoms): 24 s on 4 vCPUs (AMD EPYC).", "r²SCAN single point, 2 runs (16 atoms): 18 s (144 k-points, light settings) and 21 s (36 k-points, spin-polarised) on 4 vCPUs (AMD EPYC).", "r²SCAN single point, 12 runs (16 atoms): from 12 s to 26 s (both of those: 144 k-points, spin-polarised, light settings) on 16 vCPUs (AMD EPYC), summing to 2.8 min.", "r²SCAN relaxation (16 atoms, 144 k-points, 5 steps): 14 s on 16 vCPUs (AMD EPYC).", "r²SCAN single point with band energies (16 atoms, 144 k-points, bands at 162 k-points): 18 s on 16 vCPUs (AMD EPYC).", "Together these used 58 vCPU-minutes."]}}